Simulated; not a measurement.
{"formula": "Ni14RhAu", "space_group": "Amm2", "property": "electric field gradients and quadrupole couplings", "method": {"name": "r²SCAN", "program": "our DFT code", "known_error": "These runs use our DFT code's usual PAW data, as the ground state did."}, "notes": ["The gradients are for atoms at rest. Vzz is the tensor's principal value of largest size. A coupling is the size of eQVzz/h, for the isotope's tabulated quadrupole moment Q (Stone, IAEA, INDC(NDS)-0833, 2021). A site's number counts its element's sites in the structure's order.", "Spin–orbit coupling is left out, which can move the gradients at and beside Au. In our tests it moved some heavy elements' by next to nothing, and Bi's in Bi₂Se₃ by over half.", "The gradients are those of the magnetic state, whose order, uneven filling of the orbitals or slight distortion can give a site a gradient or an asymmetry that the structure's symmetry forbids. Where it makes a site's atoms differ, the largest is given. An NQR line leaves out the hyperfine field of that order, which would split it.", "The remaining notes are on the crystal's structure and ground state.", "r²SCAN can give a metal moments that are too large, or that the real one lacks, and can choose the wrong order."], "caution": "Some of these results are doubtful; see the notes after them.", "structure": {"cell": {"a": 8.201, "b": 5.105, "c": 8.67}, "sites": [["Ni", "2a", 0, 0, 0], ["Ni", "2a", 0, 0, 0.5007], ["Ni", "4c", 0.2411, 0, 0.1652], ["Ni", "4c", 0.2459, 0, 0.6674], ["Ni", "4d", 0, 0.2486, 0.7495], ["Ni", "4e", 0.5, 0.2491, 0.5869], ["Ni", "8f", 0.2395, 0.2469, 0.9203], ["Rh", "2b", 0.5, 0, 0.8383], ["Au", "2b", 0.5, 0, 0.3373]], "relaxed_in": "r²SCAN", "starting_structure": "a calculated one from the Alexandria database"}, "values": {"sites": {"Ni1": {"Vzz_1e21_V_per_m2": -0.54, "asymmetry": 0.52, "isotope": "61Ni", "quadrupole_coupling_size_MHz": 2.12, "highest_NQR_line_MHz": 1.11}, "Ni2": {"Vzz_1e21_V_per_m2": -1.03, "asymmetry": 0.14, "isotope": "61Ni", "quadrupole_coupling_size_MHz": 4.03, "highest_NQR_line_MHz": 2.02}, "Ni3": {"Vzz_1e21_V_per_m2": -2.43, "asymmetry": 0.0, "isotope": "61Ni", "quadrupole_coupling_size_MHz": 9.52, "highest_NQR_line_MHz": 4.76}, "Ni4": {"Vzz_1e21_V_per_m2": -1.64, "asymmetry": 0.73, "isotope": "61Ni", "quadrupole_coupling_size_MHz": 6.44, "highest_NQR_line_MHz": 3.49}, "Ni5": {"Vzz_1e21_V_per_m2": null}, "Ni6": {"Vzz_1e21_V_per_m2": -1.81, "asymmetry": 0.8, "isotope": "61Ni", "quadrupole_coupling_size_MHz": 7.1, "highest_NQR_line_MHz": 3.91}, "Ni7": {"Vzz_1e21_V_per_m2": -2.63, "asymmetry": 0.38, "isotope": "61Ni", "quadrupole_coupling_size_MHz": 10.3, "highest_NQR_line_MHz": 5.27}, "Rh": {"Vzz_1e21_V_per_m2": -1.92, "asymmetry": 0.86}, "Au": {"Vzz_1e21_V_per_m2": -8.81, "asymmetry": 0.43, "Vzz_axis": "along b (towards a neighbouring Rh)", "isotope": "197Au", "quadrupole_coupling_size_MHz": 116, "highest_NQR_line_MHz": 60.0}}}, "ground_state": {"method": "r²SCAN", "program": "our DFT code", "energy_above_hull_meV_per_atom": 75, "magnetic_order": "ferromagnetic"}, "notes_on_the_results": {"notes": ["In 10²¹ V/m², Vzz comes out as +0.41 (asymmetry 0.89) at Ni5. That isn't given as a value, since it changes much with the k-points.", "By Löwdin's projections in our DFT code, Au's d orbitals hold 9.59 electrons, and dxy + dx²−y² − (dxz + dyz)/2 − dz² is +0.03, with z along the axis of Vzz. These counts move charge from anions to cations, so they compare only between sites with like neighbours, and to about 0.03 electron. A positive imbalance makes Vzz more positive, but uneven p orbitals, which aren't counted, often outweigh it.", "The gradient at Au is less sure than the known error says. Those of linear gold(I) were 11 to 38% too small, and those of square-planar gold(III) up to 1.9 mm/s off, most of all where the measured one is near zero.", "The gradient at Ni1, Ni2, Ni3, Ni4, Ni6 and Ni7 is less sure than the known error says. In our repeats of gradients over 0.3 × 10²¹ V/m² that passed our other checks, our DFT code's and VASP's sizes differed by over a quarter at 17 of 48 sites of Ni, against 4% of the sites of most other elements.", "At Ni1, Ni2, Ni3, Ni4, Ni6, Ni7 and Rh, a coarser mesh of k-points may change the gradient by up to a quarter, or by 0.04 × 10²¹ V/m² where it is small.", "Where the asymmetry is near 1, Vzz's sign and axis say little."]}, "run_times": {"this_property": ["Our DFT code, r²SCAN single point with electric field gradients (16 atoms, 1,024 k-points, spin-polarised): 4.8 min on 16 vCPUs (Intel Xeon).", "Our DFT code, r²SCAN single point with electric field gradients on a coarser k-mesh as a check (16 atoms, 500 k-points, spin-polarised): 2.0 min on 16 vCPUs (Intel Xeon).", "Our DFT code, r²SCAN single point (16 atoms, 1,200 k-points, spin-polarised): 9.4 min on 16 vCPUs (Intel Xeon).", "Together these used 4.3 vCPU-hours."]}}